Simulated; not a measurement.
{"formula": "KNaReCl6", "space_group": "P-31c", "property": "orbital make-up of the electronic states", "method": {"name": "r²SCAN+rVV10, with Löwdin's projections of the states", "program": "our DFT code", "known_error": "In our tests on 61 crystals, our DFT code and VASP agreed within 0.05 eV on a centre and 1 point on a share nine times in ten, but another choice of orbitals often changes a share by 10 to 60% of itself, and typically moves a centre by 0.1 eV, or by 0.3 for an early metal's d and 0.7 for a metal's p."}, "notes": ["Our DFT code projects the states on free atoms' orbitals, made orthogonal by Löwdin's method, and our own script averages over energy, so counts and shares are approximate.", "A shell's centre is the mean energy of the middle 80% of its filled states, over all its element's atoms, and its marks are the means around their 10% and 90% points. Its count includes its share of the bonds, so a formally empty shell has one too.", "Energies are from the valence-band top, and states are counted down to −12 eV, or −17 for K 3p and Cl 3p. A shell may have gaps between its marks, so its centre is a mean and needn't be a level. Weight in a distant band can pull a mark far out, and the centre too.", "The shares of the highest filled and the lowest empty state are means over any states that are degenerate with them. Those within 0.3 eV can differ, since a flatter band nearby can outweigh that state.", "The rest of the states lies in shells that aren't named, such as most elements' outer s, or in no orbital, as between the atoms. Most metals' empty p shells aren't projected on, so their neighbours' counts and shares take in part of that weight.", "These states are calculated without spin–orbit coupling, which would split Re 5d.", "The remaining notes are on the crystal's structure and ground state.", "Without a U, the gap in r²SCAN+rVV10 of a compound with moments on an open d shell can be several times too narrow.", "With spin–orbit coupling a gap in r²SCAN+rVV10 is usually too narrow, so it needn't be nearer the real one than the gap without.", "The magnetic orders were compared without spin–orbit coupling, which is strong on Re, and can change which is lowest.", "r²SCAN+rVV10 can choose the wrong magnetic order, or give one to a crystal that really has none."], "caution": "The crystal's structure or ground state is in some doubt; see the notes after the results.", "structure": {"cell": {"a": 6.79, "c": 12.566}, "sites": [["K", "2b", 0, 0, 0], ["Na", "2c", "1/3", "2/3", 0.25], ["Re", "2d", "2/3", "1/3", 0.25], ["Cl", "12i", 0.0438, 0.3897, 0.6405]], "relaxed_in": "r²SCAN+rVV10", "starting_structure": "a calculated one from the Alexandria database"}, "values": {"filled_shells": {"K 3p": {"electrons_per_atom": 6.0, "centre_eV": -12.37, "lower_mark_eV": -12.4, "upper_mark_eV": -12.3}, "Re 5d": {"electrons_per_atom": 4.9, "centre_eV": -2.97, "lower_mark_eV": -4.7, "upper_mark_eV": -0.1}, "Cl 3p": {"electrons_per_atom": 5.5, "centre_eV": -2.67, "lower_mark_eV": -4.6, "upper_mark_eV": -1.3}}, "shares_within_0.3_eV_of_the_valence_band_top_percent": {"Re 5d": 55, "Cl 3p": 42, "the rest": 2}, "shares_within_0.3_eV_of_the_conduction_band_bottom_percent": {"Re 5d": 76, "Cl 3p": 20, "the rest": 4}, "shares_of_the_highest_filled_state_percent": {"Re 5d": 53, "Cl 3p": 45, "the rest": 2}, "shares_of_the_lowest_empty_state_percent": {"Re 5d": 77, "Cl 3p": 17, "the rest": 6}}, "ground_state": {"method": "r²SCAN+rVV10", "program": "our DFT code", "energy_above_hull_meV_per_atom": 45, "magnetic_order": "antiferromagnetic"}, "notes_on_the_results": {"notes": ["The highest energy at which K 3p holds most of the states is −12.31 eV, and the next band begins 6.95 eV above that.", "The remaining notes are on the crystal's structure and ground state.", "The ground state's band edges weren't searched for again with spin–orbit coupling, so its gap with that may be too wide."]}, "run_times": {"this_property": ["Our DFT code, r²SCAN+rVV10 single point with density of states (36 atoms, 36 k-points, 200-point k-mesh for the density of states, spin-polarised): 3.5 min on 16 vCPUs (Intel Xeon)."]}}